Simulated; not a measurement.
{"formula": "Zn2(BO3)(OH)·H2O", "space_group": "P1", "property": "relaxed structure and formation energy", "method": {"name": "r²SCAN+rVV10", "program": "dft", "known_error": "On layered crystals in our tests, it missed measured formation enthalpies by 0.08 eV per atom and volumes by 1.9% on average. Its competing phases and elements may have used any of our builds. Put on one zero, their energies agreed within 0.13 meV per atom in nine of ten, but about one magnetic run in fifty ended in another state."}, "notes": ["The hull is built from a list of measured and predicted phases of these elements, in the same method. Most of those were relaxed by a learned potential and then loosely by DFT, which in a few left the potential's cell as it was.", "The formation energy leaves out zero-point energy, which matters with so much hydrogen.", "A label such as Zn1 counts that element's sites, in the structure's order.", "The formation energy is relative to hcp Zn, H₂ molecules, α-rhombohedral B and O₂ molecules.", "Our list of phases has no other structure of this formula, so none was compared.", "The gap in r²SCAN+rVV10 is typically 20 to 30% too narrow, by our tests."], "structure": {"cell": {"a": 4.871, "b": 4.969, "c": 5.8, "alpha": 88.73, "beta": 91.39, "gamma": 119.29}, "sites": [["Zn", "1a", 0, 0, 0], ["Zn", "1a", 0.3373, 0.6764, 0.7588], ["H", "1a", 0.0941, 0.8521, 0.3907], ["H", "1a", 0.267, 0.5096, 0.3656], ["H", "1a", 0.7525, 0.8545, 0.388], ["B", "1a", 0.6658, 0.3424, 0.8916], ["O", "1a", 0.3686, 0.7141, 0.4304], ["O", "1a", 0.3891, 0.3494, 0.9089], ["O", "1a", 0.6633, 0.0664, 0.8871], ["O", "1a", 0.9423, 0.6166, 0.879], ["O", "1a", 0.9806, 0.9649, 0.3415]], "relaxed_in": "r²SCAN+rVV10", "before_relaxation": {"source": "a calculated one from the Open Quantum Materials Database", "space_group": "P1", "cell": {"a": 4.877, "b": 4.99, "c": 5.309, "alpha": 90.08, "beta": 93.9, "gamma": 119.02}, "sites": [["Zn", "1a", 0, 0, 0], ["Zn", "1a", 0.3207, 0.6563, 0.7484], ["H", "1a", 0.0552, 0.8446, 0.4185], ["H", "1a", 0.2973, 0.5177, 0.302], ["H", "1a", 0.7111, 0.8562, 0.3892], ["B", "1a", 0.6589, 0.3408, 0.888], ["O", "1a", 0.3747, 0.7132, 0.3945], ["O", "1a", 0.3917, 0.3561, 0.9354], ["O", "1a", 0.6554, 0.0673, 0.8748], ["O", "1a", 0.9272, 0.6121, 0.854], ["O", "1a", 0.9606, 0.9748, 0.3693]]}}, "values": {"formation_energy_eV_per_atom": -1.621, "energy_above_hull_meV_per_atom": 37, "cohesive_energy_eV_per_atom": 4.43, "band_gap_eV": 3.69, "gap_is_direct": false, "least_direct_gap_eV": 4.02, "density_g_per_cm3": 3.05, "volume_Å3_per_atom": 11.13, "magnetic_order": "none", "dimensions_of_bonding": 2, "is_polar": true, "nearest_neighbours_Å": {"H–O": 0.97, "B–O": 1.37, "Zn–O": 1.91}, "neighbours": {"Zn1 and Zn2": "4 O at 1.91 to 1.98 Å [ZnO₄ tetrahedron, angles 104 to 118°]", "H1": "1 O at 1.00 Å, facing 1 O at 1.78 Å (O–H···O 166°)", "H2": "1 O at 0.97 Å, facing 1 O at 2.37 Å (O–H···O 160°)", "H3": "1 O at 1.01 Å, facing 1 O at 1.67 Å (O–H···O 170°)", "B": "3 O at 1.37 Å", "O1": "1 H at 0.97 Å and 1 Zn at 1.91 Å", "O2, O3 and O4": "1 B at 1.37 Å and 2 Zn at 1.92 to 1.96 Å", "O5": "2 H at 1.00 and 1.01 Å (113° apart) and 1 Zn at 1.98 Å"}, "shortest_distances_of_other_pairs_Å": {"Zn–Zn": 3.12}, "lowest_mixture_of_other_formulas": [{"formula": "H2O", "space_group": "R-3", "share_of_atoms": 0.409, "formation_energy_eV_per_atom": -1.067, "structure_is_from": "the Materials Project"}, {"formula": "Zn4B6O13", "space_group": "I-43m", "share_of_atoms": 0.348, "formation_energy_eV_per_atom": -2.348, "structure_is_from": "the Materials Project"}, {"formula": "ZnO", "space_group": "P6_3mc", "share_of_atoms": 0.242, "formation_energy_eV_per_atom": -1.665, "structure_is_from": "the Materials Project"}], "energy_above_that_mixture_meV_per_atom": 37}, "notes_on_the_results": {"notes": ["DFT reaches this structure both by itself and after a learned potential has taken the relaxation's first steps. No distortion of lower symmetry was looked for, except any that an order of spins or orbitals brings, so the crystal may be unstable against one.", "Through its 4 O, each Zn shares corners with 3 Zn (Zn–O–Zn 107 to 114°) and 3 B. Through its 3 O, B shares corners with 6 Zn.", "The strongest bonds, judged by their lengths, form layers, and the shortest contact between those is H–O at 1.67 Å. Between atoms other than H it is O–O at 2.67 Å.", "No moments survive from a start with parallel spins.", "The band gap is indirect, from a point near k = (−0.64, 0.3, 0.02) to Γ. The least direct gap lies at Γ. Here k is in the reciprocal axes of the conventional cell."]}, "run_times": {"relaxation_and_ground_state": ["The learned potential PET-MAD, first guess at the structure, which DFT may not use (11 atoms): 18 s on 4 vCPUs (AMD EPYC).", "r²SCAN+rVV10 single point, 2 runs (11 atoms, spin-polarised): 7 s (80 k-points) and 9 s (100 k-points) on 16 vCPUs (Intel Xeon).", "r²SCAN+rVV10 relaxation, 4 runs (11 atoms): from 5 s (336 k-points, 2 steps) to 13 s (60 k-points, 8 steps) on 16 vCPUs, summing to 36 s.", "r²SCAN+rVV10 single point with band energies (11 atoms, 80 k-points, bands at 302 k-points): 10 s on 16 vCPUs (Intel Xeon).", "r²SCAN+rVV10 single point with band energies (11 atoms, 80 k-points, bands at 22 k-points): 20 s on 4 vCPUs (Intel Xeon).", "Together these used 19 vCPU-minutes."]}}